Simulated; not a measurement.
{"formula": "TlNdTe2", "space_group": "R-3m", "property": "lattice thermal conductivity", "of": {"temperature_K": 300}, "method": {"name": "the phonons' Boltzmann equation with three-phonon, four-phonon and isotope scattering, and wave-like tunnelling between branches, on forces from r²SCAN+rVV10", "program": "Our DFT code, phono3py 4.13 and FourPhonon 1.3, with our own scripts for the force constants", "known_error": "In our test of r²SCAN near 300 K on 44 crystals that are bonded in three dimensions, it lay typically 13% above single crystals' measured values and 50% above polycrystals', and one in ten was off by a factor of 2."}, "notes": ["The crystal is taken as perfectly ordered, and any mixing of its elements on one kind of site, as in a solid solution, would usually lower the conductivity, and greatly if their masses differ widely.", "The conductivity is a mean over directions, for the perfect lattice as it is at 0 K, whether or not that survives to this temperature.", "The force constants were fitted to the forces in 108 randomly displaced supercells, with Born charges found by perturbation theory in our DFT code with r²SCAN.", "The strongest bonds set the cubic forces' share, which says little of a loosely held atom.", "The carriers' medians are weighted by the heat that each mode carries, and that of the free path needn't be the product of the other two. These medians follow whichever modes still carry the heat, so more scattering can raise them.", "Branches are counted from the lowest at each wavevector.", "The phonons' mesh has 3,969 wavevectors, and a listed mode's share of the heat is that of all its equivalent wavevectors together. The modes nearest Γ also stand for the longer waves that the mesh misses, so their shares, and those of the lowest frequencies, depend on the mesh. The four-phonon rates are sampled at random, so the lifetime and share of a mode that is scattered mostly that way can be far off.", "Tunnelling between branches is in the conductivity, and is left out of the shares of the heat and of the medians.", "The 4f levels of Nd, which scatter phonons and hold heat in a real crystal, are left out.", "Wavevectors q are in the reciprocal axes of the conventional cell.", "The vibrations are calculated without spin–orbit coupling, which can shift them with such heavy atoms.", "Our tests of these vibrations against measurement had no crystal with a partly filled 4f shell in the core.", "The remaining notes are on the crystal's structure and ground state.", "Nd is calculated as trivalent, with its 4f electrons held in the core, so their moment and levels are left out. Its PAW file is pslibrary's, regenerated with an added f projector that was set by agreement with VASP.", "Without spin–orbit coupling, a narrow gap in r²SCAN+rVV10 of a compound of Sb, Te, Hg or Tl can be too wide as well as too narrow.", "With spin–orbit coupling a gap in r²SCAN+rVV10 is usually too narrow, so it needn't be nearer the real one than the gap without.", "The ground state's values with spin–orbit coupling are our DFT code's without it, plus the changes that VASP finds in r²SCAN, since our DFT code can't add it with our PAW files that hold 4f electrons in the core."], "caution": "The crystal's structure or ground state is in some doubt; see the notes after the results.", "values": {"conductivity_W_per_m_K": 1.3, "conductivity_by_axis_W_per_m_K": {"a": 1.3, "b": 1.3, "c": 1.1}, "isotopically_pure_conductivity_W_per_m_K": 1.3, "conductivity_in_100_nm_grains_W_per_m_K": 0.96, "conductivity_by_axis_within_one_100_nm_grain_W_per_m_K": {"a": 1.1, "b": 1.1, "c": 0.75}, "frequency_below_which_heat_is_carried_in_100_nm_grains_cm-1": {"50%": 31, "90%": 117}, "percent_of_heat_by_the_lowest_three_branches_in_100_nm_grains": 69, "lattice_thermal_diffusivity_mm2_per_s": 1.1, "isochoric_heat_capacity_MJ_per_m3_K": 1.14, "heat_carriers": {"median_free_path_nm": 17, "median_speed_km_per_s": 1.4, "median_lifetime_ps": 11, "percent_of_heat_capacity_that_carries_half_the_heat": 2.1}, "frequency_below_which_heat_is_carried_cm-1": {"50%": 27, "90%": 106}, "percent_of_heat_by_frequency_cm-1": {"0 to 20": 33, "20 to 40": 42, "40 to 60": 7, "60 to 80": 8, "80 to 100": 1, "100 to 120": 3, "120 to 140": 6, "over 140": 1}, "percent_of_heat_by_branch": {"1": 36, "2": 25, "3": 15, "4": 2, "5": 6, "6": 4, "7 to 12": 11}, "modes_that_carry_the_most_heat": [{"branch": 1, "at": "q = (0, 1/21, 1/3)", "equivalent_wavevectors": 6, "frequency_cm-1": 9, "speed_km_per_s": 1.5, "lifetime_ps": 250, "percent_of_heat": 3.4}, {"branch": 2, "at": "q = (1/21, 0, 1/3)", "equivalent_wavevectors": 6, "frequency_cm-1": 9, "speed_km_per_s": 1.8, "lifetime_ps": 170, "percent_of_heat": 3.3}, {"branch": 3, "at": "q = (1/21, 0, 0)", "equivalent_wavevectors": 6, "frequency_cm-1": 12, "speed_km_per_s": 3.2, "lifetime_ps": 46, "percent_of_heat": 2.9}, {"branch": 1, "at": "q = (1/21, 0, 0)", "equivalent_wavevectors": 6, "frequency_cm-1": 7, "speed_km_per_s": 2.0, "lifetime_ps": 85, "percent_of_heat": 2.1}, {"branch": 3, "at": "q = (0, 0, 1/3)", "equivalent_wavevectors": 2, "frequency_cm-1": 13, "speed_km_per_s": 2.7, "lifetime_ps": 97, "percent_of_heat": 2.0}, {"branch": 2, "at": "q = (1/21, 0, 0)", "equivalent_wavevectors": 6, "frequency_cm-1": 7, "speed_km_per_s": 2.1, "lifetime_ps": 56, "percent_of_heat": 1.6}, {"branch": 1, "at": "q = (1/21, 0, 1/3)", "equivalent_wavevectors": 6, "frequency_cm-1": 9, "speed_km_per_s": 1.5, "lifetime_ps": 120, "percent_of_heat": 1.5}, {"branch": 1, "at": "q = (1/21, 1/21, 0)", "equivalent_wavevectors": 6, "frequency_cm-1": 9, "speed_km_per_s": 1.2, "lifetime_ps": 190, "percent_of_heat": 1.5}], "heat_capacity_weighted_anharmonic_linewidth_percent_of_frequency": 3.4, "cubic_forces_at_classical_thermal_displacements_percent_of_harmonic": 23, "four_phonon_percent_of_heat_carrying_phonons_scattering": 16, "tunnelling_percent_of_conductivity": 6}, "structure": {"cell": {"a": 4.529, "c": 24.226}, "sites": [["Tl", "3a", 0, 0, 0], ["Nd", "3b", 0, 0, 0.5], ["Te", "6c", 0, 0, 0.2412]], "relaxed_in": "r²SCAN+rVV10", "starting_structure": "a calculated one from the Materials Project"}, "ground_state": {"method": "r²SCAN+rVV10", "program": "our DFT code", "energy_above_hull_meV_per_atom": 0, "magnetic_order_without_4f_moments": "none"}, "notes_on_the_results": {"notes": ["The conductivity would be 21% higher without four-phonon scattering, and 1% lower in the relaxation-time approximation.", "Our own correction for the longest sound waves, which phono3py's mesh samples poorly, gives 8% of the conductivity.", "The grains' walls are taken to scatter every phonon. The conductivity in grains includes 0.07 W/(m K) of tunnelling, which was calculated again with the walls' scattering added to the modes' widths. The values by axis within one grain include tunnelling.", "Tunnelling isn't calculated again for the mean values without four-phonon scattering and with one isotope of each element, but is held at 0.07 W/(m K).", "By the fitted force constants, the lowest optical mode at Γ is 45 cm⁻¹, moving the atoms mostly perpendicular to c, with 65% of its kinetic energy on Tl, 18% on Nd and 16% on Te; and the lowest mode of the waves that double the cell, at q = (0, 1/2, 1), is 31 cm⁻¹, with 64% of its kinetic energy on Tl, 23% on Te and 14% on Nd. Under 40 cm⁻¹ the fit can be off by tens of cm⁻¹, and can hide a weak instability. A mode can be low because its atoms are heavy, so these shares needn't show which atom is held most loosely.", "A separate calculation of its harmonic spectrum, by frozen waves, found no imaginary mode at its own wavevectors.", "The remaining notes are on the crystal's structure and ground state.", "The ground state's band edges weren't searched for again with spin–orbit coupling, so its gap with that may be too wide."]}, "run_times": {"this_property": ["Drawing of randomly displaced supercells: 1 s on 4 vCPUs (AMD EPYC).", "Our DFT code, r²SCAN+rVV10 single point, 56 runs: from 8 s (28 atoms, 8 k-points) to 23 s (32 atoms, 18 k-points) on 16 vCPUs (AMD EPYC), summing to 13 min.", "Our DFT code, r²SCAN+rVV10 single point, 56 runs: from 13 s (16 atoms, 2×2×2 k-mesh) to 46 s (20 atoms, 8 k-points) on 4 vCPUs (AMD EPYC), summing to 22 min.", "Our DFT code, r²SCAN DFPT permittivity and Born charges with their ground state (4 atoms, 196 k-points, 256-point k-mesh for the field's response in a reduced basis, 2,160-point k-mesh for the sum of the electric susceptibility): 4.0 min on 4 vCPUs (AMD EPYC).", "phono3py and FourPhonon, phonon Boltzmann transport with three-phonon scattering and randomly sampled four-phonon processes, after a fit of force constants to given forces (4 atoms, 3,969 three-phonon q-points): 3.4 min on 16 vCPUs (Intel Xeon).", "Together these used 6.2 vCPU-hours."]}}